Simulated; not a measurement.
{"formula": "C6H8MnN10O2", "space_group": "Aea2", "property": "lattice thermal conductivity", "of": {"temperature_K": 600}, "method": {"name": "the phonons' Boltzmann equation with three-phonon, four-phonon and isotope scattering but none by spins, and wave-like tunnelling between branches, on forces from r²SCAN+rVV10", "program": "The DFT code, phono3py 4.13 and FourPhonon 1.3, with our own scripts for the force constants", "known_error": "In our tests near 300 K, some in PBEsol, crystals that were too anharmonic for this method or had imaginary modes came out at 0.3 to 4 times the measured value."}, "notes": ["The forces are those of the antiferromagnetic state that was calculated, at 0 K. Heat that the spins carry is left out, and so is their scattering of phonons. That scattering would lower the lattice's part, above all where the spins are disordered. In our test at 300 K, MnF₂, MnO and MnTe, and NiO and Fe₂O₃ with a U, came out at 0.7 to 1.4 times their measured conductivities, but Cr₂O₃ at 3.4 times.", "An element's sites are numbered in the order in which the structure lists them.", "Wavevectors q are in the reciprocal axes of the conventional cell.", "The remaining notes are on the crystal's structure and ground state.", "Without a U, the gap in r²SCAN+rVV10 of a compound with moments on an open d shell can be several times too narrow.", "r²SCAN+rVV10 can choose the wrong magnetic order, or give one to a crystal that really has none."], "caution": "Some of these results are doubtful; see the notes after them.", "structure": {"cell": {"a": 9.486, "b": 12.083, "c": 8.851}, "sites": [["Mn", "4a", 0, 0, 0.0031], ["C", "8b", 0.0085, 0.1379, 0.4937], ["C", "8b", 0.0331, 0.2488, 0.5613], ["C", "8b", 0.2062, 0.3525, 0.7053], ["O", "8b", 0.0447, 0.1713, 0.0331], ["N", "8b", 0.1482, 0.2561, 0.651], ["N", "8b", 0.1672, 0.4555, 0.6681], ["N", "8b", 0.1575, 0.4592, 0.3218], ["N", "8b", 0.1856, 0.3517, 0.3007], ["N", "8b", 0.2439, 0.0215, 0.7441], ["H", "8b", 0.0526, 0.1397, 0.3794], ["H", "8b", 0.0622, 0.0734, 0.5569], ["H", "8b", 0.1039, 0.3786, -0.014], ["H", "8b", 0.1994, 0.1844, 0.6798]], "relaxed_in": "r²SCAN+rVV10", "starting_structure": "a measured one from the Crystallography Open Database"}, "values": {"conductivity_W_per_m_K": null}, "ground_state": {"method": "r²SCAN+rVV10", "program": "dft", "energy_above_hull_meV_per_atom": 203, "magnetic_order": "antiferromagnetic"}, "notes_on_the_results": {"notes": ["The conductivity isn't settled, since the calculation gives its phonons a mean width of 64.4% of their frequencies, counting none as over 100%, which is too wide for the method, whose limit is 8%. That width may be the method's error, since the crystal has stiff bonds, with phonons up to 3349 cm⁻¹, and where such bonds swing, as in a molecular ion, this method can overstate four-phonon scattering. Without four-phonon scattering, whose calculated rates are unsure once they are so high, the mean width would be 7.4%. The fitted force constants give no imaginary phonon.", "Much of the heat would pass by tunnelling between modes, which this method overestimates in a crystal of weakly bound layers, chains or molecules. The solution itself came to 2.37 W/(m K), as a mean over directions. That and the figures below may be far off, and count as no values. In our tests, crystals that were too anharmonic mostly came out at 0.4 to 0.9 times their measured conductivities, but CuI at 4 times. The force constants were fitted to the forces in 70 randomly displaced supercells, with Born charges found by perturbation theory with PBEsol+U, on the crystal as relaxed in that, with a U of 3.9 eV on Mn.", "By direction, the solution came to 2.31 W/(m K) along a, 2.57 along b and 2.25 along c. The lowest isn't settled, since much of it is tunnelling between modes, which this method overestimates across weakly bound layers or chains.", "The heat capacity is 2.90 MJ/(m³ K). In displacements as large as classical thermal motion's, the cubic forces are 16% of the harmonic ones. The strongest bonds set that figure, which says little of a loosely held atom. Over all the modes, most of which carry little heat, the phonons' widths are on average 64.4% of their frequencies, and would be 7.4% without four-phonon scattering. Four-phonon collisions make 77% of the scattering of those that carry the heat.", "Half of the heat is carried by phonons below 728 cm⁻¹, and nine tenths below 1603, in a spectrum that reaches 3349 and whose widest gap runs from 1687 to 3038. Half is carried by free paths of over 0.05 nm, in modes that hold 3.4% of the heat capacity. Half is carried by phonons that are faster than 0.57 km/s, and half by those that live longer than 0.07 ps. These medians follow whichever modes still carry the heat, so more scattering can raise them.", "By frequency, in steps of 200 cm⁻¹ from zero, the shares of the heat are 35, 8, 5, 14, 7, 5, 1, 12 and 14%. By branch, counted from the lowest at each wavevector, the first 6 carry 6, 11, 7, 1, 0 and 0%, and the other 156 together 75%.", "These are the 8 modes with the largest shares of the heat on this mesh of 90 wavevectors, each with its number of equivalent wavevectors, its frequency, speed and lifetime, and their joint share: branch 3 at q = (1/3, 0, 0), ×2, 55 cm⁻¹, 2.9 km/s, 0.03 ps, 5.2%; branch 2 at q = (0, 1/3, 0), ×2, 25 cm⁻¹, 2.6 km/s, 0.05 ps, 5.1%; branch 2 at q = (1/3, 0, 0), ×2, 42 cm⁻¹, 3.1 km/s, 0.02 ps, 3.5%; branch 1 at q = (1/3, 0, 0), ×2, 34 cm⁻¹, 2.6 km/s, 0.02 ps, 2.2%; branch 141 at q = (1/3, 1/3, 1/5), ×8, 1601 cm⁻¹, 0.98 km/s, 0.16 ps, 1.9%; branch 146 at q = (0, 1/3, 1/5), ×4, 1680 cm⁻¹, 1.3 km/s, 0.16 ps, 1.5%; branch 1 at q = (0, 1/3, 1/5), ×4, 35 cm⁻¹, 3.2 km/s, 0.01 ps, 1.3%; branch 141 at q = (1/3, 1/3, 0), ×4, 1603 cm⁻¹, 1.1 km/s, 0.17 ps, 1.2%. The modes nearest Γ also stand for the longer waves that the mesh misses, so their shares, and those of the lowest frequencies, depend on the mesh. The four-phonon rates are sampled at random, so the lifetime and share of a mode that is scattered mostly that way can be far off.", "It would be 11% higher without four-phonon scattering, the same with one isotope of each element, and the same by relaxation times, which treat every collision as resisting the flow. Tunnelling between modes gives 100% of it, or 2.4 W/(m K), which is left out of the shares of the heat above. In grains of 100 nm, whose walls scatter every phonon, it is 2.37 W/(m K), or 100% as much. That includes 2.4 W/(m K) of tunnelling, which was calculated again with the walls' scattering added to the modes' widths. Of the heat in those grains, tunnelling aside, half is carried below 728 cm⁻¹ and nine tenths below 1603, and the lowest three branches carry 24%. Tunnelling isn't calculated again for the mean values without four-phonon scattering and with one isotope of each element, but is held at 2.4 W/(m K).", "By the fitted force constants, the lowest optical mode at Γ is 70 cm⁻¹, with 51% of its kinetic energy on C (43% on C1), 32% on H (20% on H2 and 10% on H1) and 13% on N; and the lowest mode of the waves that double the cell, at q = (1/2, 1/2, 1/2), is 37 cm⁻¹, with 34% of its kinetic energy on N, 26% on C (13% on C1), 20% on Mn and 12% on O. Under 40 cm⁻¹ the fit can be off by tens of cm⁻¹, and can hide a weak instability. A mode can be low because its atoms are heavy, so these shares needn't show which atom is held most loosely.", "At 600 K its phonons are strongly damped. Heat then also shifts their frequencies, which is left out, and can change the value by a third or more. The widths and the four-phonon share may be too high, and the conductivity too low, since the crystal has stiff bonds, with phonons up to 3349 cm⁻¹, and where such bonds swing, as in a molecular ion, this method can overstate four-phonon scattering. Hydrogen's zero-point motion is large, and its effect on the force constants is left out. In our test, r²SCAN gave LiH 1.5 times its measured conductivity, and NaH 3 times a pressed pellet's.", "In its harmonic spectrum, by frozen waves, a mode at Γ or on the zone's boundary is too soft, beside the calculation's noise, to be sure of its frequency or that it's real.", "The remaining notes are on the crystal's structure and ground state.", "In rougher runs, whose k-points may differ, another magnetic order lies only 2.5 meV per Mn above the one that is given, and has a gap in r²SCAN+rVV10 that is about 0.3 eV narrower."]}, "run_times": {"this_property": ["Drawing of randomly displaced supercells: 9 s on 4 vCPUs (AMD EPYC).", "r²SCAN+rVV10 single point, 74 runs (spin-polarised): from 8 s (162 atoms, 1 k-point) to 60 s (270 atoms, 4 k-points) on 16 vCPUs (AMD EPYC), summing to 31 min.", "PBEsol+U single point (54 atoms, 3×3×3 k-mesh, spin-polarised): 16 s on 16 vCPUs (AMD EPYC).", "PBEsol+U relaxation, 2 runs (54 atoms, spin-polarised): 39 s (72 k-points, 2 steps) and 59 s (3×3×3 k-mesh, 13 steps) on 16 vCPUs (AMD EPYC).", "PBEsol+U single point with band energies, 3 runs (54 atoms, 72 k-points, spin-polarised): from 42 s (bands at 23 k-points) to 50 s (bands at 44 k-points) on 16 vCPUs (AMD EPYC), summing to 2.4 min.", "PBEsol+U DFPT permittivity and Born charges with their ground state (54 atoms, 16 k-points, further k-points of its own for the field's response, spin-polarised): 56 s on 16 vCPUs (AMD EPYC).", "phono3py and FourPhonon, phonon Boltzmann transport with three-phonon scattering and randomly sampled four-phonon processes, after a fit of force constants to given forces (54 atoms, 90 three-phonon q-points): 32 min on 16 vCPUs (Intel Xeon).", "Together these used 18 vCPU-hours."]}}